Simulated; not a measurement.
{"formula": "Ba7Bi2SbO2", "space_group": "I4/mmm", "property": "Bader charges", "method": {"name": "r²SCAN+rVV10, with Bader's analysis of the density", "program": "our DFT code", "known_error": "In our tests on over 100 crystals, our DFT code's and VASP's mean charges of an element differed by 0.01 e in the median, and by about 0.3 e at most, in perchlorates, where our DFT code's match a calculation with all the electrons."}, "notes": ["Sites are numbered by element in the order of the structure's list, and are given only where an element's atoms differ by 0.05 e or more.", "A Bader charge is not an oxidation state: in a salt it's usually smaller, and in an alloy it also counts how the atoms share the space.", "Our own script averages the atoms' charges, and gives any maximum of the density on a bond between two like atoms of a non-metal or metalloid to those atoms.", "Electrons between the atoms, as in an electride, count as an atom's unless the density has a maximum there.", "The values leave out spin–orbit coupling."], "structure": {"cell": {"a": 5.336, "c": 29.06}, "sites": [["Ba", "2a", 0, 0, 0], ["Ba", "4e", 0, 0, 0.1995], ["Ba", "8g", 0, 0.5, 0.0939], ["Bi", "4e", 0, 0, 0.3211], ["Sb", "2b", 0, 0, 0.5], ["O", "4e", 0, 0, 0.0932]], "relaxed_in": "r²SCAN+rVV10", "starting_structure": "a calculated one from the Alexandria database"}, "values": {"mean_charges_e": {"Ba": 1.24, "Bi": -1.87, "Sb": -1.98, "O": -1.49}, "charges_of_unlike_sites_e": {"Ba1": 1.21, "Ba2": 1.29, "Ba3": 1.23}, "mean_basin_volumes_Å3": {"Ba": 29.3, "Bi": 60.9, "Sb": 54.0, "O": 16.5}}, "ground_state": {"method": "r²SCAN+rVV10", "program": "our DFT code", "energy_above_hull_meV_per_atom": 20, "magnetic_order": "none"}, "notes_on_the_results": {"notes": ["The remaining notes are on the crystal's structure and ground state.", "The ground state's Fermi level lies about 0.7 eV above a gap of about 0.7 eV, with 1 electron between them for every 12 atoms."]}, "run_times": {"this_property": ["Our DFT code, r²SCAN+rVV10 single point with Bader charges (12 atoms, 243 k-points): 12 s on 16 vCPUs (AMD EPYC)."]}}